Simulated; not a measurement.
{"formula": "Cs2TeI6", "space_group": "Fm-3m", "property": "the gap, split-off energies, and Rashba and valley splittings of an insulator", "method": {"name": "a study of the band edges with spin–orbit coupling, starting from the crystal as relaxed in r²SCAN+rVV10", "program": "dft", "settings": {"functional": "r2SCAN"}, "run_in": "r²SCAN with spin–orbit coupling", "as_run": ["The DFT code calculated the crystal again in r²SCAN with spin–orbit coupling, self-consistently and with no atom moved."], "in_general": "The DFT code finds the band edges self-consistently with spin–orbit coupling, on the ground state's structure. A Rashba or other linear coefficient is half the slope at which the spins' branches part, from where time reversal joins them. In r²SCAN, split-off energies lie typically 5% under the measurements in Carrier and Wei (arXiv:cond-mat/0403409). One giant Rashba splitting matches Sakano's photoemission (arXiv:1205.3005). The gaps are too narrow. The DFT code gives the levels and spins. Our own scripts take their differences and slopes, and take the crystal field out of a split-off energy by Hopfield's model."}, "notes": ["The DFT code calculated the crystal again in r²SCAN with spin–orbit coupling, self-consistently and with no atom moved.", "The crystal has an inversion, which with time reversal keeps every level twofold, so no band's spins are split."], "structure": {"cell": {"a": 11.683}, "sites": [["Cs", "8c", 0.25, 0.25, 0.25], ["Te", "4a", 0, 0, 0], ["I", "24e", 0.252, 0, 0]], "relaxed_in": "r²SCAN+rVV10", "starting_structure": "a calculated one from the Materials Project"}, "values": {"band_gap_with_spin–orbit_coupling_in_r²SCAN_in_eV": 1.25, "split-off_energy_of_the_valence_edge_in_r²SCAN_in_eV": null, "spin_splitting_at_the_valence_edge_in_r²SCAN_in_meV": 0, "linear_coefficient_of_the_valence_edge's_spin_splitting_in_r²SCAN_in_eV_Å": 0, "share_of_Rashba's_pattern_in_the_valence_edge's_spins_in_r²SCAN_in_%": 0, "share_of_the_valence_edge's_spins_on_one_axis_in_r²SCAN_in_%": null, "overall_share_of_the_valence_edge's_spins_on_one_axis_in_r²SCAN_in_%": null, "split-off_energy_of_the_conduction_edge_in_r²SCAN_in_eV": null, "spin_splitting_at_the_conduction_edge_in_r²SCAN_in_meV": 0, "linear_coefficient_of_the_conduction_edge's_spin_splitting_in_r²SCAN_in_eV_Å": 0, "share_of_Rashba's_pattern_in_the_conduction_edge's_spins_in_r²SCAN_in_%": 0, "share_of_the_conduction_edge's_spins_on_one_axis_in_r²SCAN_in_%": null, "overall_share_of_the_conduction_edge's_spins_on_one_axis_in_r²SCAN_in_%": null, "valley_splitting_of_the_valence_edge_in_r²SCAN_in_meV": 0}, "notes_on_the_results": {"notes": ["Band gap with the coupling: 1.25 eV, indirect, from Γ to L, against 1.48 eV without it.", "Without the coupling, neither edge is a threefold level that lies clear of the other bands, so no split-off energy is given."]}, "run_times": {"this_calculation": ["r²SCAN single point, 2 runs (9 atoms): 7 s (3×3×3 k-mesh) and 9 s (5×5×5 k-mesh) on 4 vCPUs (Intel Xeon).", "r²SCAN single point with band energies, 3 runs (9 atoms, 3×3×3 k-mesh): from 9 s (bands at 15 k-points) to 11 s (bands at 22 k-points) on 4 vCPUs (Intel Xeon), summing to 30 s.", "r²SCAN+SOC single point with band energies (9 atoms, 3×3×3 k-mesh, with a search for the band edges over many further k-points): 7 s on 16 vCPUs (AMD EPYC).", "Together these used 4.9 vCPU-minutes."]}}